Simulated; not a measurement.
{"material": "amorphous SiO₂/largely crystalline HfO₂ with an oxide layer of 50% P and 50% Zr", "family": "dipole layers between amorphous silica and largely crystalline hafnia", "design": {"dopant": "Zr", "codopant": "P", "share": 50}, "added_cations_1e14_per_cm2": {"P": 3.63, "Zr": 3.63}, "method": "Learned potentials made this structure. NEP89 quenched the two films, and PET-MAD relaxed them, and then, with every mass set to 25 u, melted the middle of the stack at 5000 K, held it at 3200 K for 4.5 ps, cooled it to 1400 K in 9 ps and then to 100 K, and relaxed it. r²SCAN at 500 eV (PAW, Γ point, dipole correction) then relaxed it for up to 12 steps, towards 0.12 eV/Å. Atoms tagged 0 stayed where the potentials put them, and those tagged 2 moved as one body. The undoped stacks' and crystalline oxides' values were calculated beforehand in the DFT code, with the same PAW files. A threshold shift is the vacuum step of a blank, which is the same stack with a layer of HfO₂, less this stack's. In trials with P alone, no chain of bonds joined the silica to the hafnia in 3 of 16 cells. The shift of such a cell is that of two separate faces with the oxide between them, and not of a bonded gate stack.", "check_against_measurements": "This method missed its check: for six elements, differences between mean shifts were 0.32 V off, where 0.25 was allowed and predicting no change gives 0.44. That supports a large change's direction, and not its size. The other quantities are unchecked. No measured shift was compared for P. No measured shift was compared for Zr.", "limits": "There is no silicon channel, gate metal or fixed charge, and the layer was put at the interface by hand. The potentials have no explicit long-range electrostatics. PET-MAD's energies favour large dipoles more than r²SCAN's do, so it probably exaggerates differences between layers. The slab's free faces can set its gap. The melt's height is fixed by an assumed volume for each oxide, which the added thickness mostly repeats.", "note": "This is one small glass. Its step scatters from glass to glass by 0.6 to 1.2 V, depending on the layer, so only the mean of many is a prediction. A state's shares are as the DFT code divides it among the atoms, and another division would give other shares.", "zero_of_the_shifts": "The blank only adds HfO₂ to HfO₂, which should shift nothing, yet its vacuum step lies 0.26 ± 0.05 V from that of the stack with no layer, for an unknown cause. So the zero of these shifts is unsure by about that much, and those from the blank were mostly more negative than the measured ones.", "threshold_shift_of_all_cells_V": {"mean": -0.347, "standard_error": 0.082, "cells": 127, "mean_from_the_stack_with_no_layer": -0.082}, "r2SCAN": {"vacuum_step_hafnia_less_silica_eV": -0.274, "slab_gap_eV": 3.595, "highest_filled_state_shares": {"O": 0.96, "Si": 0.0, "Hf": 0.04, "P": 0.0, "Zr": 0.0}, "lowest_empty_state_shares": {"O": 0.39, "Si": 0.03, "Hf": 0.15, "P": 0.0, "Zr": 0.44}, "threshold_shift_V": -0.474, "largest_force_left_eV_per_angstrom": 0.066, "dopants": {"P": {"effective_coordination_number": 3.96, "oxygen_bond_angstrom": 1.537, "share_of_its_oxygens_on_Si": 0.19, "share_of_its_oxygens_on_Hf": 0.56}, "Zr": {"effective_coordination_number": 4.97, "oxygen_bond_angstrom": 2.063, "share_of_its_oxygens_on_Si": 0.11, "share_of_its_oxygens_on_Hf": 0.74}}, "Si_O_Si_bridges": 45, "oxygens_on_one_Si": 6, "O_O_bonds": 0}, "structure_from_the_learned_potentials": {"cell_angstrom": [10.5, 10.5, 30.0], "elements": "O Si Si O Si Si O O O O O O O O Si Si O Si O O Si O Si O O O O O O O O O Si Si Si Si O Si O O O O O O O O O Si Si Si O O Si O Si Si Si O O Si O Si O O O O O O O O Si O O O O Hf O Hf Hf O O Hf O O Hf O O O O O O O O O Hf O O O O Hf Hf O Hf Hf Hf O O Hf O Hf O O Hf Hf Hf O Hf O Hf Hf O Hf O O O O O O O O O O O O Hf O O Hf O O Hf Hf O O O P O P O O P Zr Zr O O O O O O O O O O P O O O Zr Zr O", "tags": "00111101010010011110101010000111100000111001111110000100010111100000100121211221211121122222111212121221122221222221121211111112212111122221121211111111111111111111111111", "positions_angstrom": [[3.792, 8.636, 7.79], [7.759, 6.128, 6.057], [9.932, 1.092, 9.59], [5.417, 9.318, 12.297], [10.404, 8.742, 8.988], [1.826, 9.888, 10.763], [2.529, 9.743, 5.861], [3.911, 5.393, 9.948], [0.84, 8.974, 7.665], [9.562, 7.382, 9.091], [9.82, 1.981, 8.193], [0.315, 0.647, 6.173], [1.029, 8.652, 10.147], [5.934, 2.507, 5.767], [5.158, 8.145, 8.532], [5.104, 1.256, 13.556], [8.165, 3.802, 12.322], [3.18, 1.25, 9.153], [4.24, 1.695, 12.275], [5.305, 6.587, 8.149], [9.548, 3.632, 13.248], [7.894, 6.068, 7.668], [3.469, 5.655, 11.508], [7.062, 10.428, 5.721], [5.713, 2.736, 10.291], [6.581, 5.103, 5.609], [7.075, 1.338, 7.919], [5.059, 8.904, 5.484], [7.426, 7.683, 5.648], [4.876, 8.359, 10.075], [2.729, 8.969, 11.929], [6.52, 0.296, 10.298], [9.105, 3.675, 10.962], [0.003, 4.905, 6.196], [1.467, 10.311, 6.946], [2.9, 5.617, 5.99], [6.392, 8.9, 7.789], [5.436, 4.038, 6.075], [3.987, 4.202, 12.054], [2.0, 6.217, 11.83], [9.008, 2.104, 10.478], [0.161, 3.307, 6.043], [8.515, 2.015, 5.87], [4.387, 6.887, 12.132], [10.326, 8.513, 12.62], [0.782, 0.696, 10.547], [3.071, 2.583, 10.083], [6.684, 10.224, 11.808], [6.069, 1.471, 9.236], [7.073, 1.446, 6.301], [10.377, 5.223, 7.795], [4.625, 1.343, 8.499], [3.629, 8.592, 6.154], [8.849, 4.836, 9.866], [6.535, 8.962, 6.15], [9.963, 1.967, 6.573], [4.356, 5.309, 8.414], [10.477, 3.823, 11.877], [9.2, 5.596, 5.475], [4.29, 2.883, 11.156], [3.186, 10.469, 10.137], [4.32, 8.401, 11.586], [9.46, 10.072, 9.187], [1.372, 5.433, 5.522], [4.016, 4.548, 5.403], [2.956, 5.472, 7.616], [5.168, 4.098, 7.69], [2.117, 0.875, 8.02], [9.835, 2.189, 13.901], [3.246, 7.139, 5.583], [9.157, 5.873, 8.648], [6.581, 0.833, 12.995], [4.326, 7.498, 24.597], [0.478, 8.894, 18.264], [0.828, 10.312, 24.552], [6.088, 10.302, 20.4], [0.745, 8.605, 20.834], [0.828, 3.692, 23.062], [4.328, 8.944, 23.075], [7.398, 1.445, 15.8], [6.08, 5.107, 22.58], [0.966, 6.931, 19.134], [2.226, 5.961, 14.441], [2.284, 0.452, 19.44], [4.327, 3.692, 23.064], [10.448, 1.752, 16.834], [5.824, 9.962, 18.52], [6.08, 10.357, 22.59], [0.827, 5.058, 24.537], [7.825, 10.312, 24.551], [7.83, 5.059, 24.537], [2.578, 5.106, 22.581], [4.737, 1.361, 20.431], [8.172, 7.342, 13.377], [1.043, 0.354, 17.675], [7.825, 2.254, 24.593], [9.506, 3.617, 18.946], [7.825, 7.499, 24.595], [7.399, 1.428, 20.281], [6.077, 6.354, 24.167], [2.642, 9.238, 20.358], [4.326, 2.252, 24.595], [0.828, 8.946, 23.077], [1.586, 7.527, 13.381], [9.453, 2.292, 20.387], [2.578, 2.578, 22.78], [9.578, 7.831, 22.785], [7.827, 8.945, 23.076], [9.576, 10.358, 22.595], [0.773, 5.465, 15.542], [6.077, 7.831, 22.784], [2.577, 10.358, 22.592], [9.577, 6.353, 24.167], [9.576, 1.111, 24.176], [2.577, 6.354, 24.167], [0.13, 9.966, 16.001], [6.065, 3.017, 20.495], [0.827, 2.254, 24.591], [5.668, 5.268, 17.348], [6.077, 1.107, 24.174], [10.017, 0.579, 19.415], [9.378, 9.165, 19.783], [7.904, 7.722, 15.993], [2.746, 7.76, 19.152], [0.871, 2.75, 20.942], [4.483, 9.092, 20.99], [8.405, 9.115, 17.993], [9.576, 2.579, 22.781], [4.331, 10.31, 24.549], [5.991, 7.038, 18.21], [4.328, 5.058, 24.537], [0.35, 6.526, 17.249], [5.86, 5.918, 15.452], [7.738, 9.121, 20.878], [6.44, 8.627, 17.267], [9.578, 5.106, 22.579], [6.076, 2.579, 22.78], [7.826, 3.693, 23.062], [2.578, 7.832, 22.785], [4.176, 3.678, 20.957], [2.805, 2.227, 20.511], [2.577, 1.109, 24.175], [7.958, 3.77, 20.975], [0.827, 7.498, 24.596], [3.706, 5.015, 17.719], [8.871, 8.677, 13.108], [2.706, 2.854, 18.588], [6.601, 2.752, 15.563], [8.785, 9.676, 14.274], [2.691, 8.761, 14.641], [3.588, 9.706, 15.448], [8.345, 5.15, 19.091], [7.716, 5.945, 15.014], [4.812, 8.995, 16.018], [9.761, 4.801, 14.363], [5.927, 3.234, 16.819], [8.085, 9.388, 11.905], [7.926, 5.351, 17.136], [1.615, 4.095, 16.768], [0.099, 7.309, 14.868], [9.426, 6.892, 19.586], [4.158, 0.252, 14.414], [2.776, 10.456, 16.516], [2.425, 4.261, 18.05], [5.421, 2.481, 14.561], [6.367, 4.436, 19.127], [7.518, 3.776, 14.924], [9.806, 8.244, 16.55], [9.373, 0.996, 15.365], [1.659, 5.041, 19.135]]}, "structure_after_r2SCAN": {"cell_angstrom": [10.5, 10.5, 30.0], "elements": "O Si Si O Si Si O O O O O O O O Si Si O Si O O Si O Si O O O O O O O O O Si Si Si Si O Si O O O O O O O O O Si Si Si O O Si O Si Si Si O O Si O Si O O O O O O O O Si O O O O Hf O Hf Hf O O Hf O O Hf O O O O O O O O O Hf O O O O Hf Hf O Hf Hf Hf O O Hf O Hf O O Hf Hf Hf O Hf O Hf Hf O Hf O O O O O O O O O O O O Hf O O Hf O O Hf Hf O O O P O P O O P Zr Zr O O O O O O O O O O P O O O Zr Zr O", "tags": "00111101010010011110101010000111100000111001111110000100010111100000100121211221211121122222111212121221122221222221121211111112212111122221121211111111111111111111111111", "positions_angstrom": [[3.792, 8.636, 7.79], [7.759, 6.128, 6.057], [9.942, 1.084, 9.595], [5.535, 9.296, 12.286], [10.424, 8.736, 8.996], [1.842, 9.877, 10.776], [2.529, 9.743, 5.861], [3.912, 5.408, 9.944], [0.84, 8.974, 7.665], [9.575, 7.379, 9.092], [9.82, 1.981, 8.193], [0.315, 0.647, 6.173], [1.077, 8.639, 10.126], [5.934, 2.507, 5.767], [5.158, 8.145, 8.532], [5.307, 1.338, 13.578], [8.359, 3.823, 12.364], [3.183, 1.255, 9.162], [4.378, 1.756, 12.331], [5.305, 6.587, 8.149], [9.808, 3.629, 13.195], [7.894, 6.068, 7.668], [3.501, 5.673, 11.512], [7.062, 10.428, 5.721], [5.746, 2.747, 10.271], [6.581, 5.103, 5.609], [7.075, 1.338, 7.919], [5.059, 8.904, 5.484], [7.426, 7.683, 5.648], [4.9, 8.379, 10.07], [2.797, 8.993, 11.925], [6.554, 0.293, 10.284], [9.187, 3.673, 10.946], [0.003, 4.905, 6.196], [1.467, 10.311, 6.946], [2.9, 5.617, 5.99], [6.392, 8.9, 7.789], [5.436, 4.038, 6.075], [4.039, 4.228, 12.045], [2.037, 6.231, 11.853], [9.02, 2.101, 10.475], [0.161, 3.307, 6.043], [8.515, 2.015, 5.87], [4.42, 6.91, 12.129], [10.533, 8.636, 12.608], [0.787, 0.679, 10.56], [3.103, 2.572, 10.122], [6.791, 10.217, 11.788], [6.076, 1.467, 9.236], [7.073, 1.446, 6.301], [10.377, 5.223, 7.795], [4.625, 1.343, 8.499], [3.629, 8.592, 6.154], [8.85, 4.83, 9.86], [6.535, 8.962, 6.15], [9.963, 1.967, 6.573], [4.356, 5.309, 8.414], [10.629, 3.794, 11.742], [9.2, 5.596, 5.475], [4.343, 2.894, 11.171], [3.19, 10.474, 10.137], [4.389, 8.428, 11.59], [9.478, 10.066, 9.184], [1.372, 5.433, 5.522], [4.016, 4.548, 5.403], [2.956, 5.472, 7.616], [5.168, 4.098, 7.69], [2.117, 0.875, 8.02], [10.135, 2.187, 13.826], [3.246, 7.139, 5.583], [9.157, 5.873, 8.648], [6.727, 0.839, 12.956], [4.761, 7.699, 24.547], [0.838, 8.928, 18.241], [1.264, 10.513, 24.502], [6.508, 10.437, 20.332], [1.183, 8.709, 20.797], [1.263, 3.893, 23.012], [4.764, 9.145, 23.025], [7.666, 1.456, 15.781], [6.515, 5.308, 22.531], [1.404, 7.002, 19.101], [2.488, 6.016, 14.451], [2.653, 0.529, 19.398], [4.762, 3.892, 23.015], [10.75, 1.796, 16.771], [6.248, 10.107, 18.446], [6.515, 10.558, 22.541], [1.262, 5.258, 24.488], [8.261, 10.512, 24.502], [8.265, 5.259, 24.488], [3.013, 5.307, 22.532], [5.168, 1.485, 20.374], [8.42, 7.406, 13.331], [1.322, 0.396, 17.678], [8.26, 2.455, 24.543], [9.942, 3.659, 18.894], [8.26, 7.699, 24.546], [7.823, 1.559, 20.255], [6.512, 6.554, 24.118], [3.078, 9.324, 20.3], [4.761, 2.453, 24.546], [1.263, 9.146, 23.028], [1.767, 7.567, 13.418], [9.867, 2.364, 20.367], [3.014, 2.778, 22.73], [10.013, 8.032, 22.736], [8.263, 9.146, 23.026], [10.012, 10.558, 22.546], [1.068, 5.452, 15.546], [6.512, 8.031, 22.735], [3.012, 10.559, 22.543], [10.012, 6.553, 24.118], [10.011, 1.311, 24.127], [3.012, 6.554, 24.118], [0.349, 9.979, 15.998], [6.483, 3.14, 20.465], [1.263, 2.455, 24.542], [6.056, 5.358, 17.326], [6.512, 1.307, 24.124], [10.387, 0.626, 19.372], [9.791, 9.19, 19.803], [8.207, 7.84, 15.929], [3.161, 7.857, 19.081], [1.289, 2.815, 20.891], [4.919, 9.244, 20.94], [8.758, 9.079, 18.028], [10.012, 2.78, 22.732], [4.767, 10.511, 24.499], [6.292, 7.149, 18.141], [4.764, 5.258, 24.488], [0.77, 6.573, 17.228], [6.241, 5.936, 15.408], [8.144, 9.261, 20.853], [6.77, 8.722, 17.209], [10.014, 5.307, 22.53], [6.511, 2.779, 22.731], [8.262, 3.894, 23.013], [3.013, 8.033, 22.735], [4.598, 3.796, 20.904], [3.232, 2.31, 20.489], [3.013, 1.309, 24.125], [8.402, 3.913, 20.913], [1.263, 7.699, 24.546], [4.101, 5.092, 17.643], [9.063, 8.768, 13.065], [3.16, 2.938, 18.567], [6.918, 2.796, 15.56], [8.961, 9.793, 14.19], [2.951, 8.804, 14.621], [3.849, 9.736, 15.444], [8.796, 5.199, 19.07], [8.088, 6.014, 14.989], [5.089, 9.036, 15.985], [10.097, 4.803, 14.28], [6.275, 3.296, 16.826], [8.219, 9.413, 11.849], [8.371, 5.486, 17.089], [2.003, 4.133, 16.751], [0.286, 7.275, 14.852], [9.869, 6.945, 19.579], [4.384, 0.332, 14.448], [3.033, 10.452, 16.523], [2.84, 4.323, 18.014], [5.723, 2.557, 14.556], [6.807, 4.557, 19.08], [7.879, 3.792, 14.944], [10.102, 8.246, 16.603], [9.645, 1.033, 15.33], [2.09, 5.112, 19.101]]}, "run_times": ["melt and quench of 2 cells with the learned potential PET-MAD, 64 runs (170 atoms): 2,089 to 5,265 s each on 4 vCPUs (AMD EPYC, Intel Xeon).", "r²SCAN relaxation, 128 runs (170 atoms): 126 to 1,198 s each on 16 vCPUs (AMD EPYC, Intel Xeon).", "HSE06 single point, 4 runs (170 atoms): 763 to 935 s each on 16 vCPUs (Intel Xeon)."]}